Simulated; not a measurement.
{"property": "XPS core-level shifts at a defect", "host": "4H-SiC", "formula": "SiC", "space_group": "P6_3mc", "defect": "B on a site of Si next to Cl on a site of C", "symbol": "B_Si–Cl_C(0)", "charge": 0, "series": ["Core-level shifts of Cl in 4H-SiC", "Core-level shifts of B in 4H-SiC", "Core-level shifts of the host's atoms around a guest on a site of Si next to Cl on a site of C in 4H-SiC"], "method": "Every value is calculated by DFT, and not measured, in the plane-wave PAW program VASP 6.6.1. The cell has 160 sites, on a lattice from r²SCAN in our DFT code, with one mean-value k-point, a cutoff of 410 eV and the PAW files B_GW, C, Cl_GW and Si_GW. The start is the lowest state of this charge in an earlier search of many sites, shapes and spins, in r²SCAN and HSE06. Its relaxation is in the meta-GGA r²SCAN, as a closed shell. That state's bonds, charges and core levels are used to choose at most three atoms, within 5.5 Å of the defect. On that structure, r²SCAN, the screened hybrid HSE06 and the GGA PBEsol give each one's binding energy as the difference of two total energies (ΔSCF), without and with a whole core hole. Its electron leaves the cell, the valence electrons relax, and the atoms and the other core electrons are held. The hole has no spin, and there is no spin–orbit coupling. Such an energy holds a constant of the PAW file, so only its shift is given, from a reference in the same supercell. Our own code aligns each cell with the perfect one by its far atoms' core levels, and takes out the potential of a charged defect's images, as Kumagai and Oba's point charges (Phys. Rev. B 89, 195205) in the crystal's calculated static permittivity. Bader charges are from critic2, with the smooth valence density summed in the whole density's basins, so they can differ from all-electron ones. The warm-ups start from neutral atoms' density, which in a charged cell draws a harmless warning from VASP's mixer (BRMIX).", "definitions": "A positive shift is to a higher binding energy. It's that between two peaks of one sample, with one Fermi level, in the limit of few defects. A defect that moves the Fermi level also moves all the peaks together, which isn't counted. A charged defect's own potential is counted, with no screening by free carriers or by a nearby defect of the other sign. The initial-state part is from the Kohn–Sham core level in the ground state, and the screening part is the rest, which is negative where the electrons screen the hole better than at the reference. The final state is the one that an SCF with a closed shell reached, and there are no satellites, widths or intensities. Few atoms lie beside a dilute defect, so a shift doesn't show that its peak could be seen. A small v is a vacancy.", "lab_check": "This method missed its lab check, whose mark was a mean miss of 25%. On 36 shifts of a host's atom with one or two known bonds changed, r²SCAN's mean miss was 0.63 eV, or 56% of the measured shifts' mean size (59% in HSE06 and 52% in PBEsol). Of the 34 that were measured at 0.3 eV or more, it gave 33 the right sign and 1 almost no shift, but it gave the smaller shift of Si–H in silicon the wrong sign. All are lines of O, C, Si, Ge or As, so no metal's line was checked, and none was measured at a lone defect in a bulk crystal. They are of the same bond at a surface, at an interface or in a film, where its strain, screening and charge differ. Our shift was too large in 13 of the 14 where our defect was charged (mostly O–H), and too small in 15 of the 22 where it was neutral. On 6 shifts between two forms of a guest, mostly in heavily doped or implanted samples, r²SCAN's mean miss was 2.55 eV (89%), with every sign right. Most of that miss is from two shifts in SiO₂ between forms of opposite charge, which it made about 2.5 times too large.", "known_error": "In our tests in r²SCAN, a cell about twice as large moved 35 shifts at 16 charged defects by a mean 0.02 eV (1.5% of their mean size) and at most 0.08, and 12 shifts at 6 neutral ones by a mean 0.04 eV (6%) and at most 0.15, at a deep defect in silicon. A cutoff of 600 eV with harder PAW files for the light elements moved 20 shifts by a mean 0.01 eV (0.7%). Like atoms' core levels in the perfect cells differ by up to 0.04 eV, and mostly by under 0.01, so a shift of under 0.1 eV means little. Searching 61 defects again, with three times the random moves, found a lower state at 7 of their 183 stable charges (4%).", "notes": ["In our test on one pair of gas molecules, the frozen core of this PAW file for B made the B 1s shift 7% larger than all-electron ΔSCF's in PySCF.", "In our tests on a few gas molecules, the frozen core of this PAW file for Si made Si 2p shifts about 10% larger than all-electron ΔSCF's in PySCF with bonds to F or Cl, and about 20% with bonds to O."], "lines": [{"line": "Cl 2p", "atom": "Cl1", "which": "the defect's own Cl", "neighbours_in_r²SCAN": "3 Si at 2.19 to 2.62 Å and 1 B at 2.37 Å", "Bader_charge_in_r²SCAN_e": -0.85, "against": "the line of Cl_C(+3) in the same crystal", "shift_eV": {"r²SCAN": -2.08, "HSE06": -2.1, "PBEsol": -2.0}, "agreement_between_methods": "The three methods agree on the sign. They span 0.10 eV, or 5% of their mean size.", "parts_in_r²SCAN_eV": {"initial_state": -2.19, "screening": 0.11}, "alignment_and_images_included_in_r²SCAN_eV": -1.04, "reference_sites_in_r²SCAN": [{"neighbours": "4 Si at 2.28 to 2.38 Å", "Bader_charge_e": -0.92}]}, {"line": "B 1s", "atom": "B2", "which": "the defect's own B", "neighbours_in_r²SCAN": "3 C at 1.64 to 1.65 Å", "Bader_charge_in_r²SCAN_e": 1.79, "against": "the line of B_Si(-1) in the same crystal", "shift_eV": {"r²SCAN": 0.47, "HSE06": 0.61, "PBEsol": 0.35}, "agreement_between_methods": "The three methods agree on the sign. They span 0.26 eV, or 55% of their mean size.", "parts_in_r²SCAN_eV": {"initial_state": 0.95, "screening": -0.48}, "alignment_and_images_included_in_r²SCAN_eV": 0.44, "reference_sites_in_r²SCAN": [{"neighbours": "4 C at 1.77 to 1.78 Å", "Bader_charge_e": 1.7}]}, {"line": "Si 2p", "atom": "Si8", "which": "the Si whose bonds the defect changes most, or one of several such, which is on or near a site of its own, 2.6 Å from the nearest part of the defect", "neighbours_in_r²SCAN": "3 C at 1.85 Å and 3 Si at 2.48 to 2.49 Å", "Bader_charge_in_r²SCAN_e": 1.94, "against": "the line of Si on the same kind of site in the perfect crystal", "shift_eV": {"r²SCAN": -1.2, "HSE06": -1.27, "PBEsol": -1.02}, "shift_from_the_mean_line_of_all_its_sites_eV": {"r²SCAN": -1.22, "HSE06": -1.29, "PBEsol": -1.04}, "agreement_between_methods": "The three methods agree on the sign. They span 0.25 eV, or 21% of their mean size.", "parts_in_r²SCAN_eV": {"initial_state": -0.7, "screening": -0.5}, "alignment_and_images_included_in_r²SCAN_eV": 0.03, "reference_sites_in_r²SCAN": [{"is_this_atom's": true, "share": 0.5, "neighbours": "4 C at 1.88 to 1.89 Å", "Bader_charge_e": 2.74, "shift_from_the_mean_eV": -0.02}, {"share": 0.5, "neighbours": "4 C at 1.89 to 1.90 Å", "Bader_charge_e": 2.73, "shift_from_the_mean_eV": 0.02}]}], "structure_in_r²SCAN": {"shape": "One Cl lies on a 4-fold site of C, with 3 Si at 2.19 to 2.62 Å and 1 B at 2.37 Å. One B lies 0.49 Å from a 4-fold site of Si, with 3 C at 1.64 to 1.65 Å. Those two atoms are 2.37 Å apart. Of the host's other atoms, these have drawn together: Si–Si from 3.08 to 2.49 Å, Si–Si from 3.08 to 2.49 Å and Si–Si from 3.08 to 2.48 Å. The site of C that holds Cl is of kind 1 of 2, which has 4 Si at 1.88 to 1.90 Å in the perfect crystal. The site of Si that holds B is of kind 1 of 2, which has 4 C at 1.88 to 1.89 Å in the perfect crystal.", "largest_force_eV_per_Å": 0.02, "triplet_above_the_closed_shell_at_this_structure_and_k_point_eV": 0.86, "nearest_and_most_shifted_atoms": {"columns": "atom, x, y and z (Å from the defect's middle), Bader charge (e), and initial-state shift (eV; B 1s, C 1s, Cl 2p and Si 2p) from its own site in the perfect crystal, or for one of the defect's own atoms from its reference", "rows": ["Cl1 0.001 -1.116 -0.394 -0.85 -2.19", "B2 -0.001 1.116 0.395 +1.79 +0.95", "C3 -1.417 1.529 -0.330 -2.61 +0.22", "C4 1.418 1.528 -0.330 -2.61 +0.20", "C5 0.001 0.716 1.994 -2.62 +0.15", "Si6 0.002 -1.130 -2.580 +2.73 +0.98", "Si7 -1.786 -2.164 0.321 +2.73 +0.92", "Si8 2.131 -2.360 0.479 +1.94 -0.70", "Si9 -1.525 3.339 0.241 +2.73 -0.09", "Si10 1.531 3.334 0.238 +2.73 -0.02", "Si11 0.003 2.453 2.743 +2.72 -0.04", "Si12 -1.517 -0.195 2.706 +2.71 +0.14", "Si13 -3.025 0.675 0.245 +2.72 +0.17", "Si14 3.023 0.661 0.240 +2.73 -0.06", "Si15 1.516 -0.202 2.712 +2.72 -0.10", "Si16 -1.508 1.548 -2.246 +2.71 +0.17", "C17 -1.552 -2.012 2.125 -2.74 +0.37", "C18 -3.100 -1.121 -0.394 -2.73 +0.40", "C19 -1.556 -3.821 -0.402 -2.74 +0.39", "C20 -1.552 -2.023 -2.945 -2.74 +0.43", "C21 1.554 -2.023 -2.947 -2.73 +0.35"]}, "references": {"B_Si(-1)": "One B lies on a 4-fold site of Si, with 4 C at 1.77 to 1.78 Å. The site of Si that holds B is of kind 2 of 2, which has 4 C at 1.89 to 1.90 Å in the perfect crystal.", "Cl_C(+3)": "One Cl lies on a 4-fold site of C, with 4 Si at 2.28 to 2.38 Å. The site of C that holds Cl is of kind 2 of 2, which has 4 Si at 1.89 Å in the perfect crystal."}, "primitive_cell_Å": ["3.0779 0.0000 0.0000", "-1.5390 2.6655 0.0000", "0.0000 0.0000 10.0772"], "supercell_matrix": [[0, 4, 0], [2, -1, -1], [-5, -2, 0]], "nearest_image_Å": 12.3}, "run_times": ["r²SCAN relaxation in VASP, with core levels and a triplet's single point, 3 runs (160 atoms): 277 to 461 s each on 16 vCPUs (AMD EPYC).", "r²SCAN relaxation of the perfect cell in VASP, with core levels and Bader charges (160 atoms): 369 s on 16 vCPUs (AMD EPYC).", "r²SCAN single point in VASP, and its Bader charges in critic2, 4 runs (160 atoms): 164 to 294 s each on 16 vCPUs (AMD EPYC, Intel Xeon).", "r²SCAN single points without a core hole and with each, in VASP, from a semilocal warm-up, 5 runs (160 atoms): 379 to 826 s each on 16 vCPUs (AMD EPYC, Intel Xeon).", "HSE06 single point without a core hole, in VASP, from a semilocal warm-up, 4 runs (160 atoms): 400 to 722 s each on 16 vCPUs (AMD EPYC, Intel Xeon).", "HSE06 single point with a core hole, in VASP, from a semilocal warm-up, 9 runs (160 atoms): 358 to 5,098 s each on 16 vCPUs (AMD EPYC, Intel Xeon).", "PBEsol single points without a core hole and with each, in VASP, from a semilocal warm-up, 5 runs (160 atoms): 153 to 259 s each on 16 vCPUs (AMD EPYC).", "PBEsol single point without a core hole, in VASP, from a semilocal warm-up (160 atoms): 72 s on 16 vCPUs (AMD EPYC)."]}